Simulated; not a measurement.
{"step": "Ti(NH3)F2* → Ti(NH2)F2* + H*", "face": "TiN(100)", "about": "Part of a network of reactions for the thermal atomic layer deposition of TiN on itself. The slab was cut from the crystal at rev-vdW-DF2's lattice (a = 4.230 Å), and is 6.4 Å thick, with its lowest 50% of atoms held and N and Ti outermost. In rev-vdW-DF2 it had the lowest surface energy of 6 endings with the film's own formula, of 6 low-index faces that aren't polar, each in its smallest cell. In rev-vdW-DF2's tests of this slab with Cl, CO and an adatom, a finer k-mesh than the energies' moved an energy of adsorption by up to 0.03 eV (1.4%), a wider cell (where the site was the same) by 0.010 eV (0.5%), and more held layers by 0.12 eV (6.2%), where the percentages are of those energies' mean size. Its low work function can bring the program's warning of density in the vacuum, but 7.5 Å more vacuum moved the energies of NH₃, NH₂ and Br by under 0.001 eV (0.1% of their binding). Vibrations are taken on a rigid slab, so by the reduced mass the stretch of a bond to one of its N, other than H's, can be a quarter or more too low.", "method": "Plane-wave PAW DFT in our DFT code. rev-vdW-DF2 made the structures and vibrations, from starts that learned potentials proposed, and r²SCAN+rVV10, optB88-vdW and RPBE are single points on those structures. optB88-vdW is close kin to rev-vdW-DF2, so their agreement shows little, and RPBE has no dispersion, so it binds large fragments too weakly. A star marks what is adsorbed. Each fragment is alone in its cell on a clean face, where a film that grows is crowded and rough. Energies are electronic, with no zero-point energy unless they say so. The slab is Ti48N48, with its lowest 48 atoms held, in a cell of 1.07 nm² by 25 Å, with a dipole correction. Its k-mesh is 2×2 shifted for structures and 3×3 for energies, which are extrapolated from a Gaussian smearing of 0.2 eV. Each energy had a search for lower electronic states. rev-vdW-DF2's also tested for a magnet, and the other methods have spin only where it found one. Wavenumbers are with the slab held still, so by the reduced mass the stretch of a bond to one of its atoms is too low, by up to about half where that atom is much the lighter. Reactants and products are each at their lowest found, and apart, from runs that aren't among those timed here. Atoms count as bonded within 1.22 times the sum of their covalent radii plus 0.1 Å, and hollows of different stacking aren't told apart.", "search": "The learned potential PET-MAD began 18 scans and 40 guesses with the bonds half made, and refined the lowest, which it also tried at 24 other places. Another learned potential climbed from 32 copies of the lowest tops. DFT tried 2 of the lowest paths, and a lower one may exist. Moves between sites and conformers are taken to be faster than the step. One calculator jumped between all these structures, which is the likely cause of any warning on its trajectory's energy.", "known_errors": ["Against 15 barriers of small molecules on Ru, Rh, Ir and NiAl, derived from measurements (three are those of functionals that match molecular beams, one of them RPBE), the mean absolute error was 0.41 eV (46% of the mean size) in rev-vdW-DF2, 0.50 (55%) in r²SCAN+rVV10, 0.35 (39%) in optB88-vdW and 0.16 (18%) in RPBE. On average rev-vdW-DF2 put the 7 from the gas 0.56 eV (77%) too low, the 5 splittings on the surface 0.29 eV (31%) too low and the 3 recombinations 0.28 eV (22%) too high. In rev-vdW-DF2, 29 differences between them of over 0.2 eV (0.87 on average) were 58% off, and 86% had the right sign. So rev-vdW-DF2 missed our pass mark (0.2 eV and 25%, with differences under 50% off and 85% right in sign). RPBE met it. Trends between faces are barely tested. No measured case had a halogen, a precursor or a large ligand, or was on Mo or a silicide.", "In all 26 whole reactions that were checked against tabulated enthalpies (of metal halides, carbonyls and RuO₄), all four methods put the way from the gaseous precursor to the film too far uphill, by a mean 1.6 to 1.9 eV a molecule (47% to 57% of the mean size). Their spread doesn't show this error, and how it's shared among the steps is unknown.", "A random 162 steps were searched again on PET-MAD alone, about three times as hard and from another seed. In rev-vdW-DF2 its top was over 0.1 eV lower (about 14% of a typical barrier) in 24, and that much higher in 11. Only 10 of the lower ones were converged saddles that lead to the products, and those were at most 0.5 eV lower.", "As a test of the program alone, VASP made r²SCAN+rVV10 single points on the same structures for 1099 steps of smaller fragments without spin. Its barriers differed from our DFT code's by a mean 0.004 eV (0.6% of their mean size), and by at most 0.03."], "outcome": "The top is a saddle that was converged on DFT's forces, with a negative curvature along its mode. DFT relaxations from its two sides gave the structures before and after it. Those could stop at 0.05 eV/Å, so either may be a shelf and no true minimum.", "top_above_the_reactants_eV": {"rev-vdW-DF2": 0.67, "r²SCAN+rVV10": 0.69, "optB88-vdW": 0.68, "RPBE": 0.72, "range": "0.05 eV, 7% of their mean size (0.02 eV without RPBE)"}, "reaction_energy_eV": {"rev-vdW-DF2": -0.09, "r²SCAN+rVV10": -0.31, "optB88-vdW": -0.18, "RPBE": 0.06, "range": "0.37 eV, 231% of their mean size (0.22 eV without RPBE)", "signs": "differ, but only by RPBE's"}, "rates": {"about": "By transition-state theory, at kT/h over the highest in free energy of the top and the two sides, with no tunnelling, diffusion or count of equivalent paths. Where two fragments meet, a constant is per site, and is to be multiplied by both coverages. The adsorbate's atoms vibrate harmonically on a rigid slab, with imaginary modes and those under 50 cm⁻¹ raised to that, which understates the entropy of what is loosely bound.", "°C": [200, 300, 400], "forward": {"rev-vdW-DF2_zero_point_change_to_the_top_eV": -0.17, "rev-vdW-DF2_prefactor_over_the_top_at_300_°C_per_s": "1.3e+12", "log10_rate_constant_per_s": {"rev-vdW-DF2": [6.8, 7.8, 8.4], "r²SCAN+rVV10": [6.5, 7.5, 8.2], "optB88-vdW": [6.7, 7.7, 8.3], "RPBE": [6.2, 7.3, 8.0], "range": [0.6, 0.5, 0.4], "range_without_RPBE": [0.3, 0.3, 0.2]}}, "backward": {"rev-vdW-DF2_zero_point_change_to_the_top_eV": 0.0, "rev-vdW-DF2_prefactor_over_the_top_at_300_°C_per_s": "1.3e+13", "log10_rate_constant_per_s": {"rev-vdW-DF2": [5.0, 6.4, 7.5], "r²SCAN+rVV10": [2.3, 4.2, 5.6], "optB88-vdW": [3.9, 5.5, 6.7], "RPBE": [6.0, 7.3, 8.2], "range": [3.7, 3.1, 2.6], "range_without_RPBE": [2.7, 2.2, 1.9]}}}, "in_rev-vdW-DF2": {"apart": {"Ti(NH3)F2*": "Ti to 1 N and 4 Ti; F to 1 Ti (×2)", "Ti(NH2)F2*": "Ti to 1 N and 4 Ti; F to 1 Ti (×2); N to 1 Ti", "H*": "H to 1 Ti"}, "along_the_path": {"before": {"eV_against_the_top_on_the_structures_mesh": -0.65, "parting_N4–H6_Å": 1.03, "bonded": "Ti to 1 N and 4 Ti; F to 1 Ti (×2)"}, "top": {"eV_against_the_top_on_the_structures_mesh": 0.0, "parting_N4–H6_Å": 1.41, "bonded": "Ti to 1 N and 4 Ti; F to 1 Ti (×2)"}, "after": {"eV_against_the_top_on_the_structures_mesh": -2.06, "parting_N4–H6_Å": 3.94, "bonded": "Ti to 1 N and 4 Ti; F to 1 Ti (×2); N to 1 Ti; H to 1 Ti"}}, "at_the_top": {"bonds_to_the_slab_Å": {"Ti1–N(s)": [1.96], "Ti1–Ti(s)": [2.79, 2.99, 2.99, 3.25], "F2–Ti(s)": [2.16], "F3–Ti(s)": [2.16]}, "own_bonds_Å": {"Ti1–F2": 1.92, "Ti1–F3": 1.92, "Ti1–N4": 2.06, "N4–H5": 1.02, "Ti1–H6": 1.81, "N4–H7": 1.02}, "bader_charge_e": -0.28, "bader_charges_e": {"Ti1": 1.64, "F2": -0.75, "F3": -0.75, "N4": -1.09, "H5": 0.36, "H6": -0.07, "H7": 0.36}, "work_function_eV": {"clean": 3.17, "with_it": 3.38}, "d_band_centre_of_the_bonded_atoms_when_clean_eV": 0.79, "largest_move_of_a_slab_atom_Å": 0.12, "wavenumbers_cm-1": "1156i 79 88 131 144 153 186 247 249 313 350 452 504 516 542 733 1102 1478 1571 3395 3496", "structure_Å": "Ti1 0.00 0.00 1.95; F2 -1.92 -0.10 2.08; F3 1.81 0.64 2.08; N4 0.22 -1.24 3.58; H5 -0.53 -1.81 3.98; H6 0.33 -1.75 2.28; H7 1.11 -1.53 3.99; Ti(s) -0.49 2.44 -0.14; Ti(s) 2.09 0.72 -0.06; Ti(s) -2.21 -0.14 -0.06; Ti(s) 0.37 -1.88 -0.08; N(s) -0.06 0.29 0.01"}}, "run_times": ["a search for a fragment's poses with the learned potential PET-MAD (103 atoms): 740 s on 16 vCPUs (Intel Xeon).", "a search for a step's saddles with the learned potential PET-MAD (103 atoms): 1,460 s on 16 vCPUs (AMD EPYC).", "rev-vdW-DF2 search for a saddle and its ends in our DFT code, with the learned potential PET-MAD choosing the steps (103 atoms): 823 s on 16 vCPUs (AMD EPYC).", "rev-vdW-DF2 relaxation of a slab in our DFT code (96 atoms): 72 s on 16 vCPUs (Intel Xeon).", "rev-vdW-DF2 single point on a slab in our DFT code, with a search for lower electronic states, 3 runs (96 to 103 atoms): 53 to 371 s each on 16 vCPUs (AMD EPYC, Intel Xeon).", "r²SCAN+rVV10 single point on a slab in our DFT code, with a search for lower electronic states, 2 runs (96 to 103 atoms): 141 to 506 s each on 16 vCPUs (AMD EPYC, Intel Xeon).", "optB88-vdW single point on a slab in our DFT code, with a search for lower electronic states, 2 runs (96 to 103 atoms): 53 to 112 s each on 16 vCPUs (AMD EPYC, Intel Xeon).", "RPBE single point on a slab in our DFT code, with a search for lower electronic states, 2 runs (96 to 103 atoms): 53 to 125 s each on 16 vCPUs (AMD EPYC, Intel Xeon).", "searches for saddles and their ends with a learned potential, and not DFT (103 atoms): 19 s on one shared H100.", "rev-vdW-DF2 force constants of an adsorbate by finite differences in our DFT code, 2 runs (103 atoms): 352 to 640 s each on 16 vCPUs (AMD EPYC, Intel Xeon)."]}